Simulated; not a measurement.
{"formula": "ZrSe2", "space_group": "R-3m", "property": "Seebeck coefficient against doping and temperature", "of": {"carriers": "electrons"}, "method": {"name": "Boltzmann equation at a constant relaxation time, on r²SCAN's bands with spin–orbit coupling and without rVV10", "program": "The DFT code and BoltzTraP2 26.3.1", "known_error": "In our tests on 18 doped crystals with gaps under 1 eV in r²SCAN, it missed 76 measured coefficients by 24 μV/K in the median, and nine in ten by under 100."}, "notes": ["BoltzTraP2 interpolated the bands from 316 k-points that symmetry leaves distinct, and misses further points near the edges by about 1 meV.", "Each mass is that of one parabolic band with as many electrons and the same conductivity or Seebeck coefficient. Those are of the electrons alone, and count the undoped crystal's own among them.", "The values without an axis are for grains of all orientations side by side.", "While one sign of carrier conducts, the coefficient depends on how the relaxation time changes with energy, and not on its length. The second set of values has scattering in proportion to the density of states, which in doped crystals missed measurements by more, nearly always falling short, and sometimes had the wrong sign.", "The highest power factor is sought among the dopings of 10¹⁷ to 10²¹ per cm³ that give the coefficient the carriers' own sign, and leave the Fermi level within 0.5 eV of the gap.", "Doping only moves the Fermi level in the static crystal's bands, which is crude at 10²¹ per cm³. Phonon drag and polarons are left out, and whether the crystal can be so doped or so heated isn't calculated."], "caution": "Some of these results are doubtful; see the notes after them.", "structure": {"cell": {"a": 3.792, "c": 19.047}, "sites": [["Zr", "3a", 0, 0, 0], ["Se", "6c", 0, 0, 0.2511]], "relaxed_in": "r²SCAN+rVV10", "starting_structure": "a calculated one from the Alexandria database"}, "values": {"net_doping_per_cm3": [1e+18, 1e+19, 1e+20, 1e+21], "seebeck_coefficient_microvolt_per_K": {"300 K": [-530, -333, -153, -45], "600 K": [-206, -409, -236, -88], "900 K": [-58, -198, -283, -126]}, "seebeck_coefficient_with_scattering_by_density_of_states_microvolt_per_K": {"300 K": [-474, -280, -109, -18], "600 K": [48, -326, -180, -41], "900 K": [76, -39, -212, -68]}, "seebeck_coefficient_by_axis_microvolt_per_K": {"a": {"300 K": [-530, -334, -154, -46], "600 K": [-200, -411, -238, -91], "900 K": [-70, -207, -287, -131]}, "c": {"300 K": [-526, -330, -149, -37], "600 K": [-234, -402, -226, -69], "900 K": [-5, -154, -262, -96]}}, "conductivity_over_relaxation_time_1e18_per_ohm_m_s": {"300 K": [0.063, 0.62, 6.1, 50], "600 K": [0.16, 0.6, 5.7, 49], "900 K": [1.1, 1.2, 5.4, 46]}, "conductivity_over_relaxation_time_by_axis_1e18_per_ohm_m_s": {"a": {"300 K": [0.076, 0.76, 7.4, 63], "600 K": [0.19, 0.73, 7.0, 62], "900 K": [1.3, 1.5, 6.7, 60]}, "c": {"300 K": [0.035, 0.35, 3.3, 24], "600 K": [0.078, 0.32, 3.0, 23], "900 K": [0.56, 0.61, 2.7, 20]}}, "undoped_seebeck_coefficient_microvolt_per_K": {"300 K": 53, "600 K": -23, "900 K": -40}, "undoped_seebeck_coefficient_with_scattering_by_density_of_states_microvolt_per_K": {"300 K": 497, "600 K": 184, "900 K": 87}, "undoped_seebeck_coefficient_by_axis_microvolt_per_K": {"a": {"300 K": 112, "600 K": -17, "900 K": -52}, "c": {"300 K": -383, "600 K": -50, "900 K": 14}}, "undoped_conductivity_over_relaxation_time_1e18_per_ohm_m_s": {"300 K": 0.00088, "600 K": 0.14, "900 K": 1.1}, "undoped_conductivity_over_relaxation_time_by_axis_1e18_per_ohm_m_s": {"a": {"300 K": 0.0012, "600 K": 0.18, "900 K": 1.3}, "c": {"300 K": 0.00031, "600 K": 0.07, "900 K": 0.56}}, "undoped_carriers_of_each_sign_per_cm3": {"300 K": 6100000000000000.0, "600 K": 1.2e+18, "900 K": 1e+19}, "fermi_level_above_the_conduction_band_bottom_eV": {"300 K": [-0.09, -0.03, 0.05, 0.24], "600 K": [-0.22, -0.13, 0.01, 0.22], "900 K": [-0.24, -0.2, -0.05, 0.2]}, "conductivity_mass_in_electron_masses": {"300 K": [0.45, 0.45, 0.46, 0.56], "600 K": [0.49, 0.49, 0.5, 0.58], "900 K": [0.53, 0.53, 0.54, 0.61]}, "seebeck_mass_in_electron_masses": {"300 K": [1.3, 1.3, 1.4, 1.5], "600 K": [1.4, 1.4, 1.4, 1.6], "900 K": [1.5, 1.5, 1.5, 1.6]}, "highest_power_factor_over_relaxation_time_1e10_W_per_m_K2_s": {"300 K": 14, "600 K": 40, "900 K": 73}, "doping_at_that_power_factor_per_cm3": {"300 K": 1e+20, "600 K": 4e+20, "900 K": 9e+20}, "seebeck_coefficient_at_that_power_factor_microvolt_per_K": {"300 K": -133, "600 K": -130, "900 K": -130}, "gap_of_these_bands_eV": 0.42}, "ground_state": {"method": "r²SCAN+rVV10", "program": "dft", "energy_above_hull_meV_per_atom": 10, "magnetic_order": "none"}, "notes_on_the_results": {"notes": ["The undoped crystal's own electrons and holes change the coefficient by 10 μV/K or more up to 10¹⁹ per cm³ at 600 K and up to 10¹⁹ at 900 K, and the second set's often at heavier doping and lower temperature too. Those values hang on the gap, and on giving electrons and holes the same relaxation time. r²SCAN usually makes a gap too narrow. HSE06 gives these bands a gap of 0.71 eV.", "The bands have a gap of 0.42 eV, against a gap of 0.57 eV without spin–orbit coupling.", "Within 0.3 eV of their bottom, the conduction bands have minima at the zone-boundary point k = (0, 0.5, 1) (3 valleys). Here k is in the reciprocal axes of the conventional cell. Valleys with a barrier of under 15 meV between them count as one.", "The undoped values hang on the gap, and the coefficient above all on the assumption that electrons and holes have the same relaxation time. At 600 and 900 K the two sets disagree even in its sign, so the bands alone don't settle it. At 300 K they hold only for a perfect crystal, since a real one's defects can outnumber so few carriers.", "The remaining notes are on the crystal's structure and ground state.", "The crystal lies 10 meV per atom above another structure of this formula, one from the Materials Project in space group P-3m1.", "At its size, the gap in r²SCAN+rVV10 is typically 20 to 40% too narrow, by our tests, and can be under half the real one."]}, "run_times": {"this_property": ["r²SCAN single point, 2 runs (3 atoms): 5 s (108 k-points) and 6 s (500 k-points) on 4 vCPUs (AMD EPYC).", "r²SCAN single point with band energies, 2 runs (3 atoms, 256 k-points): 4 s (bands at 8 k-points) and 7 s (bands at 154 k-points) on 4 vCPUs (AMD EPYC).", "r²SCAN+SOC single point with band energies (3 atoms, 256 k-points, bands at 58 k-points): 10 s on 4 vCPUs (AMD EPYC).", "r²SCAN+SOC single point with band energies, 2 runs (3 atoms, 256 k-points): 7 s (bands at 151 k-points) and 8 s (bands at 147 k-points) on 16 vCPUs (AMD EPYC).", "BoltzTraP2, band interpolation and Boltzmann transport (3 atoms, 5 bands, 316 irreducible k-points): 6 s on 4 vCPUs (AMD EPYC).", "BoltzTraP2, band interpolation and search for valleys (3 atoms, 5 bands, 316 irreducible k-points): 5 s on 4 vCPUs (AMD EPYC).", "Together these used 6.9 vCPU-minutes."]}}